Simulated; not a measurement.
{"series": "Loss of NMe2 from Ti(NMe2)ₙCl₄₋ₙ as a radical, in the gas", "what_changes": "the number of NMe2 ligands, n", "about": "These values are gathered from the members' own records, and the series may have further members that aren't given here. A pair of members is compared in the methods that have both. The methods disagree on it if two put it in opposite orders, each by more than any stated margin, and it's otherwise too close to tell if one is within that margin. Signs are counted likewise. A percentage is null where the mean size is within the margin. Agreement between methods doesn't show that they're right.", "quantities": [{"quantity": "the reaction's enthalpy at 298 K, in kJ/mol", "methods_and_checks": ["Single points, in Gaussian bases, on PBE0-D3(BJ) structures, with shared vibrational and spin–orbit terms. CCSD(T) is in a triple-zeta basis, with MP2's correction to quadruple zeta. A member may never have been made. The check that follows covers only the members that are marked as within it. On 30 measured transition metals' bond enthalpies (nearly all to F, Cl or methyl, and none of them to Zr or Hf), ωB97M-V is off by a mean of 18 kJ/mol (4.8%), and passes the marks that were set beforehand."], "members": [{"member": "TiCl3(NMe2)", "note": "ωB97M-V's reaction energy is 41 kJ/mol below CCSD(T)'s 333 (both electronic), so the main value is unsure.", "ωB97M-V": 280.7, "PBE0-D3(BJ)": 289.7, "r²SCAN-D4": 308.9, "ωB97M(2)": 316.2, "CCSD(T)": 321.5}, {"member": "TiCl2(NMe2)2", "note": "ωB97M-V's reaction energy is 40 kJ/mol below CCSD(T)'s 342 (both electronic), so the main value is unsure.", "ωB97M-V": 290.4, "PBE0-D3(BJ)": 296.0, "r²SCAN-D4": 311.8, "ωB97M(2)": 323.9, "CCSD(T)": 330.7}, {"member": "TiCl(NMe2)3", "note": "ωB97M-V's reaction energy is 39 kJ/mol below CCSD(T)'s 364 (both electronic), so the main value is unsure.", "ωB97M-V": 313.9, "PBE0-D3(BJ)": 315.6, "r²SCAN-D4": 329.0, "ωB97M(2)": 345.9, "CCSD(T)": 352.8}, {"member": "Ti(NMe2)4", "note": "ωB97M-V's reaction energy is 34 kJ/mol below CCSD(T)'s 361 (both electronic), so the main value is unsure.", "ωB97M-V": 316.8, "PBE0-D3(BJ)": 316.2, "r²SCAN-D4": 323.8, "ωB97M(2)": 342.7, "CCSD(T)": 350.7}], "agreement": {"margin": 4.0, "all methods": {"on_each_member's_sign": {"agree": 4, "disagree": 0}, "on_each_pair's_order": {"agree": 4, "disagree": 0, "too_close_to_tell": 2}}, "PBE0-D3(BJ) against ωB97M-V": {"on_each_member's_sign": {"agree": 4, "disagree": 0}, "on_each_pair's_order": {"agree": 5, "disagree": 0, "too_close_to_tell": 1}, "mean_difference": 3.93, "mean_absolute_difference_as_percent_of_the_mean_size": 1.4, "mean_absolute_difference_in_changes_between_members_as_percent_of_their_mean_size": 24.8}, "r²SCAN-D4 against ωB97M-V": {"on_each_member's_sign": {"agree": 4, "disagree": 0}, "on_each_pair's_order": {"agree": 4, "disagree": 0, "too_close_to_tell": 2}, "mean_difference": 17.9, "mean_absolute_difference_as_percent_of_the_mean_size": 6.0, "mean_absolute_difference_in_changes_between_members_as_percent_of_their_mean_size": 53.0}, "ωB97M(2) against ωB97M-V": {"on_each_member's_sign": {"agree": 4, "disagree": 0}, "on_each_pair's_order": {"agree": 5, "disagree": 0, "too_close_to_tell": 1}, "mean_difference": 31.7, "mean_absolute_difference_as_percent_of_the_mean_size": 10.6, "mean_absolute_difference_in_changes_between_members_as_percent_of_their_mean_size": 23.0}, "CCSD(T) against ωB97M-V": {"on_each_member's_sign": {"agree": 4, "disagree": 0}, "on_each_pair's_order": {"agree": 5, "disagree": 0, "too_close_to_tell": 1}, "mean_difference": 38.5, "mean_absolute_difference_as_percent_of_the_mean_size": 12.8, "mean_absolute_difference_in_changes_between_members_as_percent_of_their_mean_size": 16.8}}}, {"quantity": "the length of the bond that breaks, in Å", "methods_and_checks": ["Relaxed in PBE0-D3(BJ), in the DFT code. On 33 measured gas-phase bond lengths, PBE0-D3(BJ) is off by a mean of 0.009 Å (0.5%), and passes the marks that were set beforehand."], "members": [{"member": "TiCl3(NMe2)", "PBE0-D3(BJ)": 1.826}, {"member": "TiCl2(NMe2)2", "PBE0-D3(BJ)": 1.851}, {"member": "TiCl(NMe2)3", "PBE0-D3(BJ)": 1.872}, {"member": "Ti(NMe2)4", "PBE0-D3(BJ)": 1.903}]}]}